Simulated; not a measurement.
{"formula": "WPdAu", "space_group": "P4/nmm", "property": "plasma frequency and Fermi velocity", "method": {"name": "r²SCAN", "program": "The DFT code and BoltzTraP2 26.3.1", "known_error": "In our tests on 28 metals, its plasma frequencies missed the measured ones by 13% in the median and were mostly too high, most of all in the magnets Fe and FeSn, at 1.7 and 2.6 times the measured."}, "notes": ["BoltzTraP2 interpolated the bands from 507 irreducible k-points. The sums over the Fermi surface are at 300 K, without spin–orbit coupling. The plasma frequency is Drude's, unscreened. All electrons are taken to have one mean free path λ, which isn't calculated. Correlations that make electrons heavier are left out."], "values": {"plasma_frequency_eV": 5.99, "rms_fermi_velocity_1e5_m_per_s": 7.03, "resistivity_times_mean_free_path_1e-16_ohm_m2": 11.3, "lowest_plasma_frequency_eV": 3.98, "highest_plasma_frequency_eV": 6.78, "resistivity_times_mean_free_path_along_best_axis_1e-16_ohm_m2": 8.84, "resistivity_times_mean_free_path_along_worst_axis_1e-16_ohm_m2": 25.7}, "structure": {"origin_choice": 2, "cell": {"a": 2.763, "c": 12.585}, "sites": [["W", "2c", 0.25, 0.25, 0.0863], ["Pd", "2c", 0.25, 0.25, 0.763], ["Au", "2c", 0.25, 0.25, 0.4089]], "relaxed_in": "r²SCAN", "starting_structure": "a calculated one from the Alexandria database"}, "ground_state": {"method": "r²SCAN", "program": "dft", "energy_above_hull_meV_per_atom": 60, "magnetic_order": "none"}, "notes_on_the_results": {"notes": ["The plasma frequency is 6.78 eV in the ab plane and 3.98 along c, with a root mean square of 5.99. On their own k-mesh, these sums have 0.45 states per eV and atom at the Fermi level.", "The resistivity times λ is 8.84 × 10⁻¹⁶ Ω m² in the ab plane and 25.7 along c, with a harmonic mean of 11.3."]}, "run_times": {"this_property": ["r²SCAN single point with band energies, 4 runs (6 atoms, 484 k-points): from 9 s (bands at 220 k-points) to 26 s (bands at 320 k-points) on 4 vCPUs (AMD EPYC), summing to 71 s.", "r²SCAN single point with band energies (6 atoms, 484 k-points, bands at 507 k-points): 8 s on 16 vCPUs (AMD EPYC).", "BoltzTraP2, band interpolation and Boltzmann transport, 3 runs (6 atoms, 6 bands): from 12 s (220 irreducible k-points) to 13 s (98 irreducible k-points) on 4 vCPUs (Intel Xeon), summing to 37 s.", "Together these used 9.3 vCPU-minutes."]}}